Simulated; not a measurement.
{"formula": "La3AuGa3", "space_group": "C2/m", "property": "Bader charges", "method": {"name": "r²SCAN, with Bader's analysis of the density", "program": "our DFT code", "known_error": "In our tests on over 100 crystals, our DFT code's and VASP's mean charges of an element differed by 0.01 e in the median, and by about 0.3 e at most, in perchlorates, where our DFT code's match a calculation with all the electrons."}, "notes": ["Sites are numbered by element in the order of the structure's list, and are given only where an element's atoms differ by 0.05 e or more.", "A Bader charge is not an oxidation state: in a salt it's usually smaller, and in an alloy it also counts how the atoms share the space.", "Our own script averages the atoms' charges, and gives any maximum of the density on a bond between two like atoms of a non-metal or metalloid to those atoms.", "Electrons between the atoms, as in an electride, count as an atom's unless the density has a maximum there.", "The values leave out spin–orbit coupling."], "structure": {"cell": {"a": 11.123, "b": 4.62, "c": 15.253, "beta": 110.81}, "sites": [["La", "4i", 0.0195, 0, 0.2696], ["La", "4i", 0.1799, 0, 0.5754], ["La", "4i", 0.3248, 0, 0.887], ["Au", "4i", 0.3803, 0, 0.1155], ["Ga", "4i", 0.0786, 0, 0.9569], ["Ga", "4i", 0.3144, 0, 0.275], ["Ga", "4i", 0.4719, 0, 0.576]], "relaxed_in": "r²SCAN", "starting_structure": "a calculated one from the Alexandria database"}, "values": {"mean_charges_e": {"La": 1.38, "Au": -1.34, "Ga": -0.93}, "charges_of_unlike_sites_e": {"La1": 1.36, "La2": 1.26, "La3": 1.5, "Ga1": -0.39, "Ga2": -1.15, "Ga3": -1.26}, "mean_basin_volumes_Å3": {"La": 25.2, "Au": 28.3, "Ga": 26.4}}, "ground_state": {"method": "r²SCAN", "program": "our DFT code", "energy_above_hull_meV_per_atom": 47, "magnetic_order": "none"}, "run_times": {"this_property": ["Our DFT code, r²SCAN single point with Bader charges (14 atoms, 288 k-points): 19 s on 16 vCPUs (AMD EPYC)."]}}